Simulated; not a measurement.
{"formula": "K2BaSn2S4", "space_group": "C2/m", "property": "band gap", "method": {"name": "HSE06, without phonons or spin–orbit coupling, but for the values that name the coupling", "program": "dft", "known_error": "In our tests on 150 semiconductors to which it gave 1 to 4 eV, HSE06 missed the measured gap by 0.3 eV on average, and was up to about 1 eV too narrow in ionic ones."}, "notes": ["HSE06's band edges were sought on its k-mesh, at points where the ground state's bands lie at or near their edges, and where its own levels pointed to a narrower gap. So a place that symmetry doesn't fix is usually taken from those bands, and is only rough.", "The change that spin–orbit coupling makes to the gap is from HSE06 made self-consistent with it.", "Coordinates of k are in the reciprocal axes of the conventional cell."], "caution": "The crystal's structure or ground state is in some doubt; see the notes after the results.", "structure": {"cell": {"a": 17.812, "b": 4.106, "c": 8.221, "beta": 118.1}, "sites": [["K", "4i", 0.1132, 0, 0.5425], ["Ba", "2a", 0, 0, 0], ["Sn", "4i", 0.3012, 0, 0.9394], ["S", "4i", 0.1916, 0, 0.2593], ["S", "4i", 0.4461, 0, 0.2167]], "relaxed_in": "r²SCAN+rVV10", "starting_structure": "a calculated one from the Alexandria database"}, "values": {"band_gap_eV": 1.3, "gap_type": "indirect", "valence_top_at": "near k = (0.01, 0.1, 0.02)", "conduction_bottom_at": "Γ", "least_direct_gap_eV": 1.38, "least_direct_gap_at": "Γ", "band_gap_with_spin_orbit_eV": 1.28, "least_direct_gap_with_spin_orbit_eV": 1.36}, "ground_state": {"method": "r²SCAN+rVV10", "program": "dft", "energy_above_hull_meV_per_atom": 81, "band_gap_eV": 1.02, "band_gap_with_spin_orbit_eV": 1.0, "magnetic_order": "none"}, "notes_on_the_results": {"notes": ["At their nearest, the two edges' k-points lie 0.15 Å⁻¹ apart.", "The remaining notes are on the crystal's structure and ground state.", "The crystal's relaxation moved far from the starting structure."]}, "run_times": {"this_property": ["HSE06 single point with band energies, 2 runs (9 atoms): 8 s (16 k-points, bands at 1 k-point) and 10 s (80 k-points, bands at 3 k-points) on 16 vCPUs.", "HSE06+SOC single point with band energies (9 atoms, 16 k-points, bands at 1 k-point): 50 s on 16 vCPUs (Intel Xeon).", "Together these used 18 vCPU-minutes."]}}